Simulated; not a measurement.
{"formula": "Na4Bi3InS8", "space_group": "R-3m", "property": "electric field gradients and quadrupole couplings", "method": {"name": "r²SCAN", "program": "dft", "known_error": "In our tests on 74 crystals, 83 quadrupole couplings of various elements lay typically 10% from the measured ones, and within 25% four times in five, though small ones can be far off."}, "notes": ["The gradients are for atoms at rest. Vzz is the tensor's principal value of largest size. A coupling is the size of eQVzz/h, for the isotope's tabulated quadrupole moment Q (Stone, IAEA, INDC(NDS)-0833, 2021, and for Bi arXiv:2503.19488). A site's number counts its element's sites in the structure's order. The gradients are calculated with harder PAW data than usual, which can change the gradients at elements other than Bi by about a tenth.", "Spin–orbit coupling is left out, which can move the gradients at and beside Bi and In. In our tests it moved some heavy elements' by next to nothing, and Bi's in Bi₂Se₃ by over half."], "caution": "The crystal's structure or ground state is in some doubt; see the notes after the results.", "structure": {"cell": {"a": 7.99, "c": 20.163}, "sites": [["Na", "3a", 0, 0, 0], ["Na", "9e", 0.5, 0, 0], ["Bi", "9d", 0.5, 0, 0.5], ["In", "3b", 0, 0, 0.5], ["S", "6c", 0, 0, 0.2473], ["S", "18h", 0.1589, 0.8411, 0.577]], "relaxed_in": "r²SCAN", "starting_structure": "a calculated one from the Alexandria database"}, "values": {"sites": {"Na1": {"Vzz_1e21_V_per_m2": -0.019, "asymmetry": 0.0, "isotope": "23Na", "quadrupole_coupling_size_MHz": 0.048, "highest_NQR_line_MHz": 0.024}, "Na2": {"Vzz_1e21_V_per_m2": -0.197, "asymmetry": 0.66, "isotope": "23Na", "quadrupole_coupling_size_MHz": 0.494, "highest_NQR_line_MHz": 0.264}, "Bi": {"Vzz_1e21_V_per_m2": 3.27, "asymmetry": 0.37, "Vzz_axis": "at 50° to its shortest bond (to S)", "isotope": "209Bi", "quadrupole_coupling_size_MHz": 33.3, "highest_NQR_line_MHz": 5.49}, "In": {"Vzz_1e21_V_per_m2": 0.69, "asymmetry": 0.0, "isotope": "115In", "quadrupole_coupling_size_MHz": 12.9, "highest_NQR_line_MHz": 2.15}, "S1": {"Vzz_1e21_V_per_m2": 0.41, "asymmetry": 0.0, "isotope": "33S", "quadrupole_coupling_size_MHz": 0.687, "highest_NQR_line_MHz": 0.343}, "S2": {"Vzz_1e21_V_per_m2": 2.32, "asymmetry": 0.29, "isotope": "33S", "quadrupole_coupling_size_MHz": 3.9, "highest_NQR_line_MHz": 1.98}}}, "ground_state": {"method": "r²SCAN", "program": "dft", "energy_above_hull_meV_per_atom": 12, "magnetic_order": "none"}, "notes_on_the_results": {"notes": ["By Löwdin's projections, Bi's p orbital along the axis of Vzz holds 0.71 electrons, and the two across it 0.71 each on average. These counts move charge from anions to cations, so they compare only between sites with like neighbours, and to about 0.03 electron. In our tests an imbalance of under 0.2 electron followed the gradient poorly.", "The remaining notes are on the crystal's structure and ground state.", "Spin–orbit coupling narrows the gap in r²SCAN little, if at all. In our tests on such compounds of Pb, Bi or Po, that gap was typically 20 to 30% narrower than HSE06's, which may itself be too wide."]}, "run_times": {"this_property": ["r²SCAN single point with electric field gradients (16 atoms, 5×5×5 k-mesh, 800 eV cutoff): 53 s on 4 vCPUs (Intel Xeon).", "r²SCAN single point (16 atoms, 5×5×5 k-mesh): 23 s on 4 vCPUs (Intel Xeon).", "Together these used 5.1 vCPU-minutes."]}}